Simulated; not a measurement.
{"property": "capture of carriers at a defect's level", "host": "Hf₀.₅Zr₀.₅O₂ in hafnia's polar orthorhombic form, with Hf and Zr in alternate (001) planes", "formula": "HfZrO4", "space_group": "Pc", "defect": "Si on a site of Hf next to a vacancy of Zr", "symbol": "Si_Hf–v_Zr", "level": "(-2/-3)", "series": ["Capture at the levels of Si_Hf–v_Zr in Hf₀.₅Zr₀.₅O₂ in hafnia's polar orthorhombic form, with Hf and Zr in alternate (001) planes", "Capture at the (-2/-3) level of Si_Hf in Hf₀.₅Zr₀.₅O₂ in hafnia's polar orthorhombic form, with Hf and Zr in alternate (001) planes, alone and with a neighbouring defect", "Capture at the (-2/-3) level of v_Zr in Hf₀.₅Zr₀.₅O₂ in hafnia's polar orthorhombic form, with Hf and Zr in alternate (001) planes, alone and with a neighbouring defect"], "method": "Every value is calculated by DFT, and not measured, in our plane-wave PAW DFT code. Each is under its method's name: the screened hybrid HSE06; DD-r²SCAN, which is r²SCAN with a share of 1/ε∞ = 0.205 of unscreened exact exchange; the middle-range hybrid HISS; or plain r²SCAN, whose gap is too narrow. The cell has 144 sites, on r²SCAN's lattice, with one mean-value k-point and smooth cutoffs centred on 510 eV (HSE06 and HISS) and 540 eV (DD-r²SCAN and r²SCAN). Each charge's start came from a search of many sites, shapes and spins in r²SCAN and HSE06, on an earlier build. HSE06 relaxed those starts. To find two states that a downhill path joins, one charge's structure is then given the other charge and relaxed. Each method relaxed both states at those spins, and followed each along the line through the minima, with closed shells kept unpolarised. Lower electronic states were searched for at both minima's structures, and not at the other points. The points take a looser SCF tolerance than the default, which moved a test's energy by under 0.2 meV. Where the carrier leaves its orbital on the defect, the difference of the two curves is extended as a straight line. Levels have Kumagai and Oba's correction (Phys. Rev. B 89, 195205), and count from that method's own band edges. The ions beyond the cell are added, as a second vibration that a point charge displaces, to the relaxation energies, Huang–Rhys factors, light, barriers and cross-sections. Cross-sections follow Alkauskas, Yan and Van de Walle (Phys. Rev. B 90, 075202), on each method's anharmonic curves. All take HSE06's electron–phonon coupling with the bands within 26 meV of the edge, uncorrected for the cell's charge, and a point charge's Sommerfeld factor at HSE06's harmonic mean mass. That analysis is by our own code. There is no spin–orbit coupling, dispersion term, vibrational entropy or narrowing of the gap by vibrations.", "lab_check": {"result": "This kind missed most of the marks that were set before it was compared with measurements. Only its levels passed. The figures are HSE06's, mostly for Si, Ge and GaN, and no gate oxide or silicon nitride was checked.", "levels": "Passed in HSE06 and DD-r²SCAN, and missed in the other two. 55 of 57 were found, and missed by 0.13 eV on average (10% of the gap), and by up to 0.67. DD-r²SCAN's missed by 0.13, HISS's by 0.18 and r²SCAN's by 0.28. Differences within a host missed by 0.14 eV, which is 90% of their mean size, though those over 0.2 eV had the right sign in 93% of pairs. The only three in oxides (Ga₂O₃ and ZnO) were all about 0.4 eV too shallow (34 to 71% of their depth). HSE06's gaps of GaN and AlN are 8% too narrow, and the other hybrids' 5 to 16% too wide. Oxides' gaps may be further off.", "relaxation_energies": "Missed. 20 were too large by 0.17 eV on average (53% of the measured mean), as an offset and not a factor, and the other hybrids' were larger still. In GaN about 0.07 eV of that comes from how the measured ones are defined. Changes within a host were good to 28%, and those over 0.1 eV had the right sign in 96% of pairs. Ten phonon energies were 37% too low, largely as they leave out the ions beyond the cell.", "light": "Missed. All 16 energies were too low, by 0.45 eV on average (17%; DD-r²SCAN's missed by 12% and HISS's by 11%) and by up to 1.3 in ZnO, though changes over 0.2 eV within a host all had the right sign. Ten widths in GaN were within 11% on average, but their order was unreliable.", "cross_sections": "Missed badly. 30 of 44 got a value. The 16 that release under three times their relaxation energy were off by a median factor of 10, and by up to 10⁵. The other 14 were off by a median factor of about 6,000, and by up to 10¹⁰ or more, nearly all too low, as were all 7 at attractive centres.", "barriers": "Missed. The cross-sections' own had a value for only 11, which missed by 0.02 eV on average, or as much as their size. Of the 16 classical barriers on the curves, 8 were under 0.1 eV, and the rest were 0.12 to 2.3 eV. So a high barrier or a small cross-section here doesn't show that the real capture is slow."}, "known_error": "A random sample, of 69 levels of 25 defects, was repeated in HSE06 in a cell about twice as large, at one k-point. In gaps over 2 eV the levels moved by 0.3% of the gap on average, the relaxation energies by 1.5% of their mean and the barriers by 5% of theirs. In narrower gaps those were 1.3%, 7% and 27%, the last mostly in a few cases. Cross-sections typically moved under twofold, but at worst by over 10⁵ (in Ge). By the later, fuller set of those repeats, about one in nine distances between the minima, and one in seven Huang–Rhys factors, moved by 10% or more. Searching 26 crossings in all coordinates changed their barriers by about 20% of their mean, and lowered 5 by over 0.1 eV. In a small cell, VASP's HSE06 repeated 172 sums of the two relaxation energies to 0.3% of their mean in the wider gaps, and to 0.5% in the narrower. In one more it ended in another electronic state, and was 55% higher. A barrier that rests on an extended curve is rough. Searching 61 defects again, with three times the random moves, found a lower state at 7 of their 183 stable charges (4%).", "definitions": "Q is the mass-weighted distance along the straight line from the higher charge's minimum (x = 0) to the lower's (x = 1). A charge's relaxation energy is its energy at the other's structure above its own minimum. Its phonon energy is from the cell's curvature along Q about that minimum, and its Huang–Rhys factor counts the phonons in its relaxation. A barrier on the curves is the least classical energy at which the two states meet, with the carrier at its band's edge. Tunnelling or a crossing off the line can make a real activation energy far lower, and a repulsive centre's field adds to it. Marcus's is (released − λ)²/4λ, for the mean relaxation energy λ, where the two are within twofold. A capture is inverted if it releases more than the final charge's relaxation energy. Light's energies are vertical ones, between the level and that band's edge. They're given where they lie in the gap and both charges keep the carrier on the defect, and don't show that it glows. A width is at half height, for a Gaussian. It takes one vibration along the line for all those in the cell, and so is narrower than they would give wherever soft and stiff ones both take part. A cross-section is for direct capture by many phonons alone, into one final structure, and is the coefficient over √(3kT/m), with the density-of-states mass. It leaves out capture through excited or hydrogen-like states, other vibrations, Auger capture and light, so a real one can be far larger. The carrier is taken to be in its band, though many oxides trap holes by themselves. A host's atom between the sites, with an empty site beside it, has sometimes just swung aside by about 1 Å, with its bonds whole. A small v is a vacancy.", "notes_with_values_in_HSE06_unless_they_name_another_method": ["In this host HSE06 traps a hole with no defect, about 0.35 eV from its band's edge. So a defect binds one only by as much as its level is deeper than that.", "Some of these results are doubtful; see the notes after them."], "band_gap_eV": {"HSE06": 5.62, "DD-r²SCAN": 6.33, "HISS": 6.49, "r²SCAN": 4.47}, "level_above_valence_band_eV": {"HSE06": 1.41, "DD-r²SCAN": 1.81, "HISS": 1.95, "r²SCAN": 0.73}, "distance_between_the_minima_u½Å": {"HSE06": 3.37, "DD-r²SCAN": 3.36, "HISS": 3.42, "r²SCAN": 3.13}, "longest_move_of_an_atom_Å": {"HSE06": 0.33, "DD-r²SCAN": 0.32, "HISS": 0.33, "r²SCAN": 0.3}, "part_of_each_relaxation_energy_from_ions_beyond_the_cell_eV": 0.29, "states": [{"charge": -2, "net_spin_μB": 2, "structure_in_HSE06": "One Si lies between the sites, with 4 O at 1.58 to 1.69 Å and 1 Hf at 2.91 Å. A 7-fold site of Zr is empty, 2.50 Å from the Si. A 7-fold site of Hf is empty, 1.48 Å from the Si. The two empty sites are 3.72 Å apart. Of the host's other atoms, these have drawn together: O–Zr from 3.45 to 2.75 Å.", "relaxation_is_a_rough_one_from_an_extended_curve_in": "r²SCAN", "relaxation_energy_eV": {"HSE06": 1.25, "DD-r²SCAN": 1.36, "HISS": 1.54, "r²SCAN": 1.07}, "phonon_energy_meV": {"HSE06": 30, "DD-r²SCAN": 30, "HISS": 31, "r²SCAN": 28}, "Huang_Rhys_factor": {"HSE06": 36.0, "DD-r²SCAN": 39.0, "HISS": 44.0, "r²SCAN": 32.0}}, {"charge": -3, "net_spin_μB": 1, "structure_in_HSE06": "One Si lies between the sites, with 4 O at 1.58 to 1.69 Å and 1 Hf at 2.91 Å. A 7-fold site of Zr is empty, 2.49 Å from the Si. A 7-fold site of Hf is empty, 1.49 Å from the Si. The two empty sites are 3.72 Å apart. Of the host's other atoms, these have drawn together: O–Zr from 3.45 to 2.78 Å.", "relaxation_energy_eV": {"HSE06": 1.58, "DD-r²SCAN": 1.59, "HISS": 1.65, "r²SCAN": 1.1}, "phonon_energy_meV": {"HSE06": 30, "DD-r²SCAN": 31, "HISS": 31, "r²SCAN": 30}, "Huang_Rhys_factor": {"HSE06": 47.0, "DD-r²SCAN": 46.0, "HISS": 47.0, "r²SCAN": 31.0}}], "electron_capture": {"reaction": "Si_Hf–v_Zr(-2) + e⁻ → Si_Hf–v_Zr(-3)", "centre": "repulsive", "energy_released_eV": {"HSE06": 4.21, "DD-r²SCAN": 4.52, "HISS": 4.55, "r²SCAN": 3.74}, "barrier_rests_on_an_extended_curve_in": "HSE06, DD-r²SCAN, HISS and r²SCAN", "barrier_on_the_curves_eV": {"r²SCAN": "2.0 to over 2.5, by where the extension begins"}, "Marcus's_barrier_eV": {"HSE06": 1.38, "DD-r²SCAN": 1.58, "HISS": 1.37, "r²SCAN": 1.61}, "emitted_light_eV": {"HSE06": 2.63, "DD-r²SCAN": 2.93, "HISS": 2.9, "r²SCAN": 2.63}, "its_width_at_0_K_eV": {"HSE06": 0.6, "DD-r²SCAN": 0.6, "HISS": 0.6}, "absorbed_light_that_frees_the_carrier_eV": {"HSE06": 5.46, "DD-r²SCAN": 5.88, "HISS": 6.09}, "doubts_on_the_cross_section": "The coupling was taken at a minimum beyond the stretch over which the curves follow one orbital, so it may be another orbital's.", "direct_multiphonon_cross_section_at_300_K_cm²": {"HSE06": "under 1e-24", "DD-r²SCAN": "under 1e-24", "HISS": "under 1e-24"}, "in_HSE06": {"coupling_eV_per_u½Å": 0.007, "coupling_taken_at": "Si_Hf–v_Zr(-3)", "Sommerfeld_factor_at_300_K": 0.0004}}, "hole_capture": {"reaction": "Si_Hf–v_Zr(-3) + h⁺ → Si_Hf–v_Zr(-2)", "centre": "attractive", "energy_released_eV": {"HSE06": 1.41, "DD-r²SCAN": 1.81, "HISS": 1.95, "r²SCAN": 0.73}, "barrier_rests_on_an_extended_curve_in": "HSE06, DD-r²SCAN, HISS and r²SCAN", "barrier_on_the_curves_eV": {"HSE06": 0.0, "DD-r²SCAN": 0.06, "HISS": 0.03, "r²SCAN": 0.03}, "Marcus's_barrier_eV": {"HSE06": 0.0, "DD-r²SCAN": 0.02, "HISS": 0.02, "r²SCAN": 0.03}, "emitted_light_eV": {"HSE06": 0.16, "DD-r²SCAN": 0.45, "HISS": 0.41}, "absorbed_light_that_frees_the_carrier_eV": {"HSE06": 2.99, "DD-r²SCAN": 3.4, "HISS": 3.6, "r²SCAN": 1.84}, "no_cross_section": "No usable electron–phonon coupling was obtained."}, "agreement_between_methods": {"the_level_lies": {"in the gap's lower half": "HSE06, DD-r²SCAN, HISS and r²SCAN"}, "the_lower_barrier_on_the_curves_is": {"the hole's": "HSE06, DD-r²SCAN and HISS"}, "the_electron's_capture_is": {"inverted": "HSE06, DD-r²SCAN, HISS and r²SCAN"}, "the_hole's_capture_is": {"inverted": "HSE06, DD-r²SCAN and HISS", "not inverted": "r²SCAN"}, "range_of_λ_among_the_hybrids_as_percent_of_its_mean": 12}, "atoms_in_HSE06": {"orbital_that_takes_the_carrier": "By Löwdin's projections at x = 0.5 and one k-point, which can make like atoms differ, it has 58% on O10 (mostly p) and 22% on O17 (mostly p), and 6% on the half of the atoms that is furthest from the defect.", "bonds_and_near_distances_that_change_most_Å_from_-2_to_-3": ["O10–O17 2.31 → 2.69", "Zr1–O10 2.136 → 1.975", "Zr1–O15 2.156 → 2.302", "O18–Hf1 2.147 → 2.276", "O10–Hf1 2.052 → 1.957", "O14–Hf1 2.251 → 2.337", "Zr1–O16 2.126 → 2.201", "O6–O11 4.059 → 4.114", "O5–O11 2.699 → 2.741", "O1–O13 3.582 → 3.547"], "shortest_distances_between_a_vacancy's_neighbours_Å": ["O–O 2.67 → 2.67 (2.73 in the perfect crystal)", "O–O 2.70 → 2.74 (2.56 in the perfect crystal)", "O–O 2.73 → 2.72 (2.54 in the perfect crystal)", "O–O 2.75 → 2.75 (2.56 in the perfect crystal)", "O–O 2.79 → 2.78 (2.53 in the perfect crystal)", "O–O 2.84 → 2.85 (2.66 in the perfect crystal)"], "columns": "atom | place at x = 0, in Å from the defect's middle | move to x = 1, in Å | moments at x = 0 and 1, in μB | Bader charges likewise", "about_those_places": "The cell is periodic, and some of these atoms lie nearer to each other, or to the defect's middle, by their images in the next cell than by these places."}, "curves_in_HSE06": {"columns": "x | Q in u½Å | the cell's energy in eV above its own minimum, of Si_Hf–v_Zr(-2) | of Si_Hf–v_Zr(-3). Brackets mark a point that the curve leaves out, as one charge's electrons are changing their state there or before it, and a dash one that wasn't obtained.", "points": ["-1.35 | -4.56 | 2.612 | –", "-1.01 | -3.41 | 1.412 | –", "-0.68 | -2.29 | 0.613 | –", "-0.35 | -1.17 | 0.155 | (1.408)", "0.00 | 0.00 | 0.000 | 1.296", "0.25 | 0.84 | 0.074 | 0.719", "0.50 | 1.68 | 0.281 | 0.314", "0.75 | 2.53 | 0.596 | 0.077", "1.00 | 3.37 | (0.965) | 0.000", "1.34 | 4.50 | (1.099) | 0.132", "1.72 | 5.78 | – | 0.589", "2.12 | 7.13 | – | 1.389", "2.55 | 8.58 | – | 2.593"]}, "host_crystal": {"primitive_cell_Å": ["0.0000 5.0511 0.0000", "-0.0077 0.0000 5.0781", "5.2654 0.0000 -0.0080"], "supercell_matrix": [[-2, 1, -1], [1, -2, -1], [-1, -2, 1]], "nearest_image_Å": 12.5, "means_over_directions_in_r²SCAN": {"optical_permittivity": 4.88, "static_permittivity": 23.6, "mean_longitudinal_optical_phonon_meV": 83}, "masses_of_one_band_and_valley_in_HSE06": {"electron": {"density_of_states": 1.8, "harmonic_mean": 1.8}, "hole": {"density_of_states": 2.5, "harmonic_mean": 1.7}}}, "notes_on_the_results": {"notes_with_values_in_HSE06_unless_they_name_another_method": ["In Si_Hf–v_Zr(-2), Si has left its site.", "Si_Hf–v_Zr(-2) is never the lowest charge (a negative U), by at least 0.42 eV: 0 and -4 are equal at 1.68 eV from the valence band's edge.", "In the search for starts Si_Hf–v_Zr(-2) had another spin within 0.1 eV, so its spin is undecided.", "In r²SCAN the search's lowest Si_Hf–v_Zr(-2) had a net spin of 0 μB, but that method's values here are at HSE06's spin.", "In Si_Hf–v_Zr(-3), Si has left its site.", "Si_Hf–v_Zr(-3) is never the lowest charge (a negative U), by at least 0.15 eV: 0 and -4 are equal at 1.68 eV from the valence band's edge.", "In HSE06 and r²SCAN the carrier changes its orbital on the defect between the minima. The curves keep to one orbital, so barriers beyond that change are less sure.", "In r²SCAN the range of the electron's barrier includes an extension from a point at which two orbitals seem to mix, which tends to be too high."]}, "run_times": ["HSE06 relaxation and search for lower electronic states in our DFT code, 3 runs (143 atoms): 35 to 38 s each on one H100.", "HSE06 in our DFT code: both charges' relaxations, the points of both curves, and the searches for lower electronic states (143 atoms): 266 s on one H100.", "HSE06 relaxation of the perfect supercell, and band edges in the primitive cell, in our DFT code (144 atoms): 24 s on one H200.", "HSE06 electron–phonon couplings with the band edges in our DFT code (143 atoms): 117 s on one H100.", "DD-r²SCAN in our DFT code: both charges' relaxations, the points of both curves, and the searches for lower electronic states (143 atoms): 359 s on one H100.", "DD-r²SCAN relaxation of the perfect supercell, and band edges in the primitive cell, in our DFT code (144 atoms): 24 s on one H200.", "HISS in our DFT code: both charges' relaxations, the points of both curves, and the searches for lower electronic states (143 atoms): 361 s on one H100.", "HISS relaxation of the perfect supercell, and band edges in the primitive cell, in our DFT code (144 atoms): 34 s on one H200.", "r²SCAN in our DFT code: both charges' relaxations, the points of both curves, and the searches for lower electronic states (143 atoms): 1,493 s on 32 vCPUs (Intel Xeon 6975P-C).", "r²SCAN relaxation of the perfect supercell, and band edges in the primitive cell, in our DFT code (144 atoms): 17 s on 32 vCPUs (AMD EPYC)."]}